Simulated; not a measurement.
{"formula": "Hf2Ir3Al", "space_group": "P6_3/mmc", "property": "plasma frequency and Fermi velocity", "method": {"name": "r²SCAN", "program": "The DFT code and BoltzTraP2 26.3.1", "known_error": "In our tests on 28 metals, its plasma frequencies missed the measured ones by 13% in the median and were mostly too high, most of all in the magnets Fe and FeSn, at 1.7 and 2.6 times the measured."}, "notes": ["BoltzTraP2 interpolated the bands from 1482 irreducible k-points. The sums over the Fermi surface are at 300 K, without spin–orbit coupling. The plasma frequency is Drude's, unscreened. All electrons are taken to have one mean free path λ, which isn't calculated. Correlations that make electrons heavier are left out."], "values": {"plasma_frequency_eV": 3.86, "rms_fermi_velocity_1e5_m_per_s": 3.78, "resistivity_times_mean_free_path_1e-16_ohm_m2": 13.4, "lowest_plasma_frequency_eV": 3.38, "highest_plasma_frequency_eV": 4.68, "resistivity_times_mean_free_path_along_best_axis_1e-16_ohm_m2": 10.2, "resistivity_times_mean_free_path_along_worst_axis_1e-16_ohm_m2": 15.9}, "structure": {"cell": {"a": 5.379, "c": 7.808}, "sites": [["Hf", "4f", "1/3", "2/3", 0.057], ["Ir", "6h", 0.8304, 0.6608, 0.25], ["Al", "2a", 0, 0, 0]], "relaxed_in": "r²SCAN", "starting_structure": "a calculated one from the Open Quantum Materials Database"}, "ground_state": {"method": "r²SCAN", "program": "dft", "energy_above_hull_meV_per_atom": 87, "magnetic_order": "none"}, "notes_on_the_results": {"notes": ["The plasma frequency is 3.38 eV in the ab plane and 4.68 along c, with a root mean square of 3.86. On their own k-mesh, these sums have 0.65 states per eV and atom at the Fermi level.", "The resistivity times λ is 15.9 × 10⁻¹⁶ Ω m² in the ab plane and 10.2 along c, with a harmonic mean of 13.4."]}, "run_times": {"this_property": ["r²SCAN single point with band energies (12 atoms, 320 k-points, bands at 48 k-points): 32 s on 4 vCPUs (Intel Xeon).", "r²SCAN single point with band energies, 9 runs (12 atoms, 320 k-points): from 10 s (bands at 95 k-points) to 46 s (bands at 549 k-points) on 16 vCPUs, summing to 4.1 min.", "BoltzTraP2, band interpolation and Boltzmann transport, 5 runs (12 atoms, 7 bands): from 3 s (48 irreducible k-points) to 33 s (1,482 irreducible k-points) on 4 vCPUs (AMD EPYC), summing to 51 s.", "Together these used 71 vCPU-minutes."]}}